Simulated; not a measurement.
{"guest": "Ag", "face": "Nb(110)", "about": "Ag in place of Nb, from the face inwards. That bears on whether it gathers at the face of a growing film of Nb, or is buried in it.", "method": "Plane-wave PAW DFT in VASP 6.6.1, with its usual datasets at 450 eV. rev-vdW-DF2 made the structures, from the proposals of the learned potential PET-MAD. RPBE, BEEF-vdW and r²SCAN+rVV10 are single points on those, with all lengths scaled to each one's own lattice. The face is an ideal one, in a small cell with no other defect, and energies are electronic unless they say otherwise. The slab is Nb48, 11.6 Å thick with its lowest 16 atoms held, in a cell of 0.61 nm² by 25.1 Å. Its k-mesh is 3×3 for structures and 4×4 shifted for energies, which are extrapolated from a Gaussian smearing of 0.2 eV, and have a dipole correction. The slab's runs have no spin, and each state was tested for a magnet from one start in rev-vdW-DF2. Against rev-vdW-DF2's, lengths are +1.2% in RPBE, +0.8% in BEEF-vdW, +0.1% in r²SCAN+rVV10. The guest is counted from solid Ag, and the atom that it replaces from solid Nb.", "search": "One Nb atom was replaced in each of 3 of its planes. At each site, PET-MAD relaxed 32 starts up to 1.5 Å off the site, and DFT the lowest one or two that stayed within 2.4 Å of it and left the other atoms on theirs. Any structure in which whole planes of the film had slid was set aside, even if lower, since these values are for the unfaulted film. The guest may be lower between the atoms, on top of the face, or where a neighbour has filled the site, none of which is sought here, and nor is any barrier.", "known_errors": ["Our check against measurements, mostly quoted ones, had only lone atoms in pure metals, with no halogen and only two on a lattice site. It added the interstitials' zero-point energies. For the deepest H's energy against the enthalpy of solution in the bulk, in 14 cases (H), rev-vdW-DF2 was off by a mean 0.11 eV (24% of their mean size), and by 21% in the changes between them, which met our mark. The first figure is 42% in RPBE, 52% in BEEF-vdW and 23% in r²SCAN+rVV10. For the face's state against the deepest, beside the enthalpy of segregation, in 15 cases (C, S, Si and H), rev-vdW-DF2 was off by a mean 0.29 eV (23% of their mean size), and by 56% in the changes between them, which missed our mark. The first figure is 25% in RPBE, 25% in BEEF-vdW and 30% in r²SCAN+rVV10. Those on a lattice site were off by 0.70 eV (50%) and 0.75 eV (79%), against measurements that we had marked beforehand as weak.", "In random samples, the differences between a case's states and tops moved by a mean 0.01 eV (1% of their mean size) and at most 0.10 eV, in 174 cases, with two more k-points each way in rev-vdW-DF2. Lone atoms' formation energies then moved by a mean 0.01 eV (1% of their mean size) and at most 0.14 eV, in 171 cases. The Bader charges' grid wasn't tested.", "Our DFT code, a second code with its own datasets, differed on the energies between states and tops by a mean 0.02 eV (1% of their mean size) and at most 0.14 eV, in 122 cases, and in r²SCAN+rVV10 by a mean 0.02 eV (1% of their mean size) and at most 0.15 eV, in 122 cases. It didn't repeat the formation energies.", "On lattice sites, a larger slab moved those differences in rev-vdW-DF2 by a mean 0.11 eV (13% of their mean size) and at most 0.53 eV, in 18 cases, and the formation energies by a mean 0.09 eV (5% of their mean size) and at most 0.59 eV, in 20 cases.", "Between the atoms, a larger slab moved those differences in rev-vdW-DF2 by a mean 0.08 eV (4% of their mean size) and at most 0.37 eV, in 9 cases, and the formation energies by a mean 0.05 eV (4% of their mean size) and at most 0.20 eV, in 9 cases.", "With three times the starts, on the same potential, 1 of 119 states and 1 of 15 tops were new or over 0.05 eV lower."], "sites": [{"site_under_the_outermost_atoms_Å": 0.0, "the_guest_lies": "in the site", "formation_energy_eV": {"rev-vdW-DF2": -0.1, "RPBE": -0.12, "BEEF-vdW": -0.07, "r²SCAN+rVV10": -0.05, "range": "0.07 eV, of values near zero", "signs": "agree"}, "energy_over_that_at_4.6_Å_eV": {"rev-vdW-DF2": -0.57, "RPBE": -0.69, "BEEF-vdW": -0.75, "r²SCAN+rVV10": -0.55, "range": "0.20 eV, 31% of their mean size", "signs": "agree"}, "in_rev-vdW-DF2": {"move_off_the_site_Å": 0.1, "height_over_the_clean_face's_outermost_atoms_Å": 0.1, "nearest_neighbours_Å": {"Nb": [2.86, 2.86, 2.97, 2.97, 2.97, 2.97, 3.25, 3.25, 3.3, 3.31]}, "bader_charge_e": -0.79, "largest_move_of_a_film_atom_Å": 0.13, "it_and_its_neighbours_Å": "Ag 0.00 0.00 0.10; Nb 1.36 -0.96 -2.22; Nb -1.36 0.96 -2.22; Nb 0.02 2.96 -0.04; Nb -2.79 -1.01 -0.04; Nb 2.79 1.01 -0.04; Nb -0.02 -2.96 -0.04; Nb -2.65 1.88 0.00; Nb 2.65 -1.88 0.00; Nb -1.36 -1.92 -2.22; Nb 1.36 1.93 -2.22"}}, {"site_under_the_outermost_atoms_Å": 2.2, "the_guest_lies": "in the site", "formation_energy_eV": {"rev-vdW-DF2": 1.01, "RPBE": 1.1, "BEEF-vdW": 1.21, "r²SCAN+rVV10": 1.05, "range": "0.20 eV, 18% of their mean size", "signs": "agree"}, "energy_over_that_at_4.6_Å_eV": {"rev-vdW-DF2": 0.54, "RPBE": 0.53, "BEEF-vdW": 0.53, "r²SCAN+rVV10": 0.55, "range": "0.02 eV, 4% of their mean size", "signs": "agree"}, "in_rev-vdW-DF2": {"move_off_the_site_Å": 0.04, "height_over_the_clean_face's_outermost_atoms_Å": -2.29, "nearest_neighbours_Å": {"Nb": [2.87, 2.87, 2.87, 2.87, 2.87, 2.87, 2.89, 2.89, 3.22, 3.22, 3.24, 3.24, 3.24, 3.24]}, "bader_charge_e": -0.92, "largest_move_of_a_film_atom_Å": 0.07, "it_and_its_neighbours_Å": "Ag 0.00 0.00 -2.29; Nb -1.35 0.96 0.06; Nb 1.36 -0.96 0.05; Nb 0.02 -2.87 -2.24; Nb -2.71 -0.94 -2.24; Nb -0.01 2.87 -2.24; Nb 2.71 0.94 -2.24; Nb 1.37 -0.97 -4.64; Nb -1.37 0.97 -4.64; Nb 1.32 1.86 -0.01; Nb -1.32 -1.87 -0.01; Nb -1.33 -1.88 -4.56; Nb -2.65 1.87 -2.25; Nb 2.65 -1.87 -2.25; Nb 1.33 1.89 -4.56"}}, {"site_under_the_outermost_atoms_Å": 4.6, "the_guest_lies": "in the site", "formation_energy_eV": {"rev-vdW-DF2": 0.47, "RPBE": 0.57, "BEEF-vdW": 0.68, "r²SCAN+rVV10": 0.5, "range": "0.21 eV, 38% of their mean size", "signs": "agree"}, "in_rev-vdW-DF2": {"move_off_the_site_Å": 0.02, "height_over_the_clean_face's_outermost_atoms_Å": -4.56, "nearest_neighbours_Å": {"Nb": [2.9, 2.9, 2.9, 2.9, 2.9, 2.9, 2.9, 2.9, 3.24, 3.24, 3.26, 3.26, 3.29, 3.29]}, "bader_charge_e": -0.98, "largest_move_of_a_film_atom_Å": 0.06, "it_and_its_neighbours_Å": "Ag 0.00 0.00 -4.56; Nb 0.00 2.90 -4.58; Nb 2.73 0.96 -4.58; Nb -2.73 -0.96 -4.58; Nb 0.00 -2.90 -4.58; Nb -1.36 0.96 -2.19; Nb 1.36 -0.96 -2.19; Nb 1.35 -0.96 -6.94; Nb -1.35 0.96 -6.94; Nb -2.64 1.87 -4.58; Nb 2.64 -1.87 -4.58; Nb -1.34 -1.89 -2.26; Nb 1.34 1.89 -2.26; Nb 1.34 1.89 -6.89; Nb -1.34 -1.89 -6.89"}}], "run_times": ["rev-vdW-DF2 single points on a crystal at several volumes in VASP, 2 runs (1 atoms): 347 to 382 s each on 16 vCPUs (AMD EPYC).", "RPBE single points on a crystal at several volumes in VASP, 2 runs (1 atoms): 25 to 27 s each on 16 vCPUs (AMD EPYC, Intel Xeon).", "BEEF-vdW single points on a crystal at several volumes in VASP, 2 runs (1 atoms): 380 to 414 s each on 16 vCPUs (AMD EPYC).", "r²SCAN+rVV10 single points on a crystal at several volumes in VASP, 2 runs (1 atoms): 96 to 118 s each on 16 vCPUs (AMD EPYC).", "a search with the learned potential PET-MAD, 4 runs (48 atoms): 26 to 98 s each on 16 vCPUs (AMD EPYC, Intel Xeon).", "rev-vdW-DF2 relaxation of a slab in VASP, with the learned potential PET-MAD choosing the steps, 5 runs (48 atoms): 1,000 to 2,539 s each on 16 vCPUs (AMD EPYC, Intel Xeon).", "rev-vdW-DF2 single point on a slab in VASP, with Bader's charges by critic2, 4 runs (48 atoms): 784 to 1,199 s each on 16 vCPUs (AMD EPYC, Intel Xeon).", "RPBE, BEEF-vdW and r²SCAN+rVV10 single points on a slab in VASP, 4 runs (48 atoms): 2,333 to 4,356 s each on 16 vCPUs (AMD EPYC, Intel Xeon).", "rev-vdW-DF2 test for spin in VASP, 4 runs (48 atoms): 1,303 to 2,534 s each on 16 vCPUs (AMD EPYC, Intel Xeon)."]}